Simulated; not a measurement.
{"formula": "YbTaF7", "space_group": "P2_1/m", "property": "electric field gradients and quadrupole couplings", "method": {"name": "r²SCAN", "program": "dft", "known_error": "In our tests on 74 crystals, 83 quadrupole couplings of various elements lay typically 10% from the measured ones, and within 25% four times in five, though small ones can be far off."}, "notes": ["The gradients are for atoms at rest. Vzz is the tensor's principal value of largest size. A coupling is the size of eQVzz/h, for the isotope's tabulated quadrupole moment Q (Stone, IAEA, INDC(NDS)-0833, 2021). A site's number counts its element's sites in the structure's order.", "Spin–orbit coupling is left out, which can move the gradients at and beside Yb and Ta. In our tests it moved some heavy elements' by next to nothing, and Bi's in Bi₂Se₃ by over half.", "The remaining notes are on the crystal's structure and ground state.", "r²SCAN binds trivalent Yb too weakly, by about 0.6 eV for each Yb atom beyond its usual error, and divalent YbCl₂ by 0.4, in our tests against measurement.", "r²SCAN puts ytterbium's filled 4f states too high, so the real gap may be much wider than r²SCAN's.", "The ground state's two gaps alone don't show whether spin–orbit coupling has inverted the bands.", "With spin–orbit coupling a gap in r²SCAN is usually too narrow, unless the bands are inverted, so it needn't be nearer the real one than the gap without."], "caution": "Some of these results are doubtful; see the notes after them.", "structure": {"cell": {"a": 4.766, "b": 7.025, "c": 6.499, "beta": 94.09}, "sites": [["Yb", "2e", 0.0301, 0.25, 0.3174], ["Ta", "2e", 0.4746, 0.25, 0.7805], ["F", "2e", 0.1702, 0.25, 0.961], ["F", "2e", 0.6019, 0.25, 0.4953], ["F", "2e", 0.6662, 0.25, 0.0609], ["F", "4f", 0.1913, 0.074, 0.6325], ["F", "4f", 0.312, 0.5167, 0.2177]], "relaxed_in": "r²SCAN", "starting_structure": "a guess, made by putting other elements into another crystal's structure, and relaxing or resizing it with learned potentials"}, "values": {"sites": {"Yb": {"Vzz_1e21_V_per_m2": null}, "Ta": {"Vzz_1e21_V_per_m2": -6.63, "asymmetry": 0.44, "Vzz_axis": "along c", "isotope": "181Ta", "quadrupole_coupling_size_MHz": 508, "highest_NQR_line_MHz": 107}, "F1": {"Vzz_1e21_V_per_m2": 9.32, "asymmetry": 0.44}, "F2": {"Vzz_1e21_V_per_m2": 8.8, "asymmetry": 0.72}, "F3": {"Vzz_1e21_V_per_m2": 10.6, "asymmetry": 0.18}, "F4": {"Vzz_1e21_V_per_m2": 8.12, "asymmetry": 0.9}, "F5": {"Vzz_1e21_V_per_m2": 9.66, "asymmetry": 0.38}}}, "ground_state": {"method": "r²SCAN", "program": "dft", "energy_above_hull_meV_per_atom": 0, "magnetic_order": "none"}, "notes_on_the_results": {"notes": ["In 10²¹ V/m², Vzz comes out as −4.17 (asymmetry 0.30) at Yb. That isn't given as a value, since the f shell may be partly filled, and this calculation can't be relied on for which of its orbitals are filled.", "By Löwdin's projections, Ta's d orbitals hold 2.55 electrons, and dxy + dx²−y² − (dxz + dyz)/2 − dz² is +0.01, with z along the axis of Vzz. These counts move charge from anions to cations, so they compare only between sites with like neighbours, and to about 0.03 electron. A positive imbalance makes Vzz more positive, but uneven p orbitals, which aren't counted, often outweigh it.", "Where the asymmetry is near 1, Vzz's sign and axis say little."]}, "run_times": {"this_property": ["r²SCAN single point with electric field gradients (18 atoms, 200 k-points): 15 s on 16 vCPUs (Intel Xeon).", "r²SCAN single point (18 atoms, 200 k-points): 13 s on 16 vCPUs (Intel Xeon).", "Together these used 7.5 vCPU-minutes."]}}